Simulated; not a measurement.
{"formula": "BaMg(CO3)2", "space_group": "R-3", "property": "effective masses", "method": {"name": "r²SCAN without spin–orbit coupling or phonons, as the bare bands' conductivity masses, averaged over each edge's carriers at 300 K", "program": "The DFT code and BoltzTraP2 26.3.1", "known_error": "In our tests against HSE06 with spin–orbit coupling, r²SCAN's mean masses were 8% off for the electrons of 12 semiconductors and 13% off for the holes of nine, which were mostly too light."}, "notes": ["A carrier's mass is the harmonic mean over directions.", "The distance to the next band is the least at one k-point, among the states within 0.1 eV of the edge.", "Coordinates of k are in the reciprocal axes of the conventional cell.", "The remaining notes are on the crystal's structure and ground state.", "The gap in r²SCAN is typically 20 to 30% too narrow, by our tests."], "values": {"electron_mass_mₑ": 0.97, "electron_masses_by_direction_mₑ": {"in the ab plane": 1.1, "along c": 0.77}, "electron_density_of_states_mass_mₑ": 0.99, "effective_density_of_conduction_states_at_300_K_per_cm3": 2.5e+19, "conduction_bottom_at": "zone-boundary point k = (0, 0, 1.5)", "distance_to_the_next_conduction_band_eV": 0.06, "hole_mass_mₑ": 2.6, "hole_masses_by_direction_mₑ": {"in the ab plane": 1.8, "along c": 41}, "hole_density_of_states_mass_mₑ": 4.2, "effective_density_of_valence_states_at_300_K_per_cm3": 2.2e+20, "valence_top_at": "Γ", "distance_to_the_next_valence_band_eV": 0.13}, "structure": {"cell": {"a": 5.031, "c": 16.669}, "sites": [["Ba", "3a", 0, 0, 0], ["Mg", "3b", 0, 0, 0.5], ["C", "6c", 0, 0, 0.2395], ["O", "18f", 0.0408, 0.4908, 0.9083]], "relaxed_in": "r²SCAN", "starting_structure": "a calculated one from the Alexandria database"}, "ground_state": {"method": "r²SCAN", "program": "dft", "energy_above_hull_meV_per_atom": 2, "magnetic_order": "none"}, "run_times": {"this_property": ["r²SCAN single point with band energies, 3 runs (10 atoms, 81 k-points): from 10 s (bands at 83 k-points) to 14 s (bands at 159 k-points) on 4 vCPUs (AMD EPYC), summing to 35 s.", "r²SCAN single point with band energies, 2 runs (10 atoms, 81 k-points, bands at 320 k-points): 7 to 11 s each on 16 vCPUs (AMD EPYC).", "BoltzTraP2, band interpolation and Boltzmann transport (10 atoms, 4 bands, 288 irreducible k-points): 7 s on 4 vCPUs (Intel Xeon).", "Together these used 7.6 vCPU-minutes."]}}